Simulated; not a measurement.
{"formula": "CuNbO3", "space_group": "C2/m", "property": "point defect", "of": {"defect": "Cl on O's site", "site": ["O", "4i", 0.3161, 0, 0.9803]}, "method": {"name": "r²SCAN supercell at one k-point, searched from several starting structures in PBEsol, relaxed in VASP, given its energies by single points in our DFT code, corrected for its size, and set against HSE06's band edges", "program": "VASP 6.6.1 for the supercells' structures, with our DFT code for their energies, our DFT code for the band edges and the permittivity, and pydefect 0.10.1 for the correction", "known_error": "Twenty donors' levels were 0.15 eV from measured ones on average, but the seven deeper than 0.1 eV were 0.4 off and the worst 1.4; formation energies were 0.5 eV off for Schottky and Frenkel pairs, nearly all in halides, and a like calculation of neutral oxygen vacancies was 0.8 eV off. All those tests but the oxygen vacancies' had VASP's energies for the supercells, and not our DFT code's. The cells weren't relaxed again in our DFT code, which would usually change the energies only slightly. A capture's relaxation and emission peak are more sensitive to that."}, "notes": ["Only the nearest neighbours are listed, so longer bonds may be left out.", "The remaining notes are on the crystal's structure and ground state.", "r²SCAN binds monovalent Cu in oxides too weakly against divalent Cu and the metal, by about 0.1 eV for each Cu atom in our test against measurement. So it makes Cu₂O unstable against CuO and Cu, though the real one is stable.", "r²SCAN puts Cu's and Ag's filled d levels too high, so such a compound's gap is typically 0.8 to 1.5 eV too narrow, and can close."], "caution": "Some of these results are doubtful; see the notes after them.", "values": {"host_band_gap_eV": 2.21, "stable_charges": [1, 0], "further_charges_may_be_stable": true, "transition_levels": [{"charges": "+1/0", "above_valence_band_eV": 1.78, "below_conduction_band_eV": 0.42, "kind": "electron localised at the defect"}], "formation_energy_with_fermi_level_at_valence_band_top_eV": {"+1": -0.1, "0": 1.68}, "formation_energy_with_fermi_level_in_mid_gap_eV": 1.0, "growth_for_these_energies": {"favours_the_defect": "most", "chemical_potentials_from_elements_at_0_K_eV": {"Cl": -1.2, "O": -1.54}, "in_equilibrium_with": ["the phases into which the crystal would decompose, in its place", "Cl₂ gas at 1000 K and 1 bar", "elemental Cu", "solid Nb₂O₅ from the Materials Project"]}, "unpaired_electrons": {"+1": 0, "0": 1}, "capture_of_a_carrier": {"charge_before": 0, "captures": "hole", "zero_phonon_line_eV": 1.78, "relaxation_energy_eV": 0.38, "mean_phonon_energy_meV": 75, "huang_rhys_factor": 5.0, "classical_barrier_to_nonradiative_capture_eV": 1.31, "emission_peak_if_radiative_eV": 1.41, "emission_width_at_300_K_eV": 0.42}}, "structure": {"cell": {"a": 9.545, "b": 8.549, "c": 6.746, "beta": 90.47}, "sites": [["Cu", "4g", 0, 0.1536, 0], ["Cu", "4i", 0.2184, 0, 0.2057], ["Nb", "4h", 0, 0.2015, 0.5], ["Nb", "4i", 0.2519, 0, 0.7297], ["O", "4i", 0.1287, 0, 0.4435], ["O", "4i", 0.3161, 0, 0.9803], ["O", "8j", 0.0956, 0.1636, 0.761], ["O", "8j", 0.131, 0.3381, 0.3913]], "relaxed_in": "r²SCAN", "starting_structure": "a measured one from the Crystallography Open Database"}, "ground_state": {"method": "r²SCAN", "program": "our DFT code", "energy_above_hull_meV_per_atom": 32, "magnetic_order": "none"}, "notes_on_the_results": {"notes": ["Charges from +1 to −1 were calculated, in a supercell of 80 atoms whose images lie 10.9 Å apart. There, at one mean-value k-point, away from Γ, VASP relaxed ten defect structures with PBEsol, and then, with r²SCAN, the best at each charge that the defect held. A relaxation stops, often at its first step in the second functional, once it is predicted to gain under 4 meV more in the first or 8 meV in the second, and that gain is counted. One that runs out of steps may have up to 50 meV left. The size correction (after Kumagai and Oba) uses a static permittivity of 10 to 26 by axis. Of three sites it is on the one that is lowest at a charge of +1, by 0.25 and 1.03 eV in PBEsol. Its other charges were started only there, and on another site its levels may differ. Of the four sites that O has, only three were calculated.", "Aligned by the mean electrostatic potential, HSE06's valence-band top lies 0.71 eV below r²SCAN's, and its conduction-band bottom 0.26 eV above r²SCAN's, whose gap is 1.24 eV with the supercell's settings. Unless it is said below, a deep level stays put while those edges move, so its depth changes by that edge's shift.", "The formation energies and levels are from single points in our DFT code with r²SCAN, at the same k-point, on the structures that VASP relaxed: the perfect cell's and the defect's at charges of +1 and 0, and also as the trapped electron distorts it. The elements' energies are our DFT code's too, as the chemical potentials are. The structures, the spins, the orbitals that decide which states count and the relaxation that follows a capture are VASP's. So are r²SCAN's own gap and band edges above, and the energy by which the perfect crystal traps a carrier, which therefore compares only roughly with the energies here.", "At the level (+1/0) the electron is localised on a single Nb (one with 1 Cl and 5 O neighbours). Its energy is taken from the orbital that it fills, in the distorted cell with that orbital empty, since r²SCAN would spread it out, and moves with the conduction-band bottom from r²SCAN to HSE06. It isn't known whether the defect can turn negative, since no starting structure put a second electron into the first one's distortion.", "At a charge of +1, it has 1 Cu at 2.10 Å and 1 Nb at 2.46 Å, where O had 1 Cu at 1.79 Å and 1 Nb at 1.79 Å, and lies 0.5 Å off the site. At a charge of 0 the defect has the localised electron. 58% of its orbital is on one Nb, with 14% on another Nb nearby. The first Nb's 5 bonds to O, of 1.91 to 2.06 Å, lengthen by between 0.00 and 0.07 Å, and its bond to Cl, of 2.46 Å, lengthens by 0.01 Å.", "These energies put the crystal 32 meV per atom above its competing phases of other formulas, so it is taken as level with them, which narrows the chemical potentials' range or fixes them.", "At a charge of 0 the defect can capture a hole from the valence-band top, which frees 1.78 eV. The atoms then move, by 1.4 amu^½ Å in mass-weighted distance, and give 0.38 eV to phonons, so the emission peaks at 1.41 eV. Of that relaxation, 0.20 eV is the correction for the cell's size, mostly for the ions' polarisation beyond it. The motion and its forces are only those within the cell. By the forces that set off that motion, the phonons' mean energy is 75 meV, and so the Huang–Rhys factor is 5.0. That makes the band 0.40 eV wide at half its height in the cold, and 0.42 eV at 300 K. The two states' parabolas cross 1.3 eV up, which is the classical barrier to capture without light. Any error in HSE06's gap passes into these energies. Stiff modes rule the phonons' mean energy, so the Huang–Rhys factor is a lower bound. The hole is taken from its band's edge, though by this method it first traps itself in this crystal, by perhaps 0.29 eV, which would lower the zero-phonon line by as much. In our tests in GaN, this method's emission peaks were 0.15 to 0.9 eV too low.", "At a charge of −1 the extra electrons spread widely from each of the search's usual starting structures that settled in PBEsol, whose conduction band lies too low. A DX centre isn't ruled out.", "By this method an electron also traps itself in the perfect crystal, by perhaps 0.23 eV, so no more than the rest of its depth binds it to the defect.", "Cl₂ and O₂ are taken as no richer than at 1000 K and 1 bar, and all else is at 0 K. With the Fermi level less than 0.10 eV above the valence-band top its energy is below zero, so it would form until it had pushed the Fermi level back."]}, "run_times": {"this_property": ["Our DFT code, r²SCAN single point, 5 runs: from 9 s (20 atoms, 36 k-points) to 4.0 min (80 atoms, 1 k-point, spin-polarised) on 4 vCPUs, summing to 8.7 min.", "Our DFT code, HSE06 single point with band energies (20 atoms, 75 k-points, bands at 5 k-points): 4.6 min on 16 vCPUs (AMD EPYC).", "Our DFT code, r²SCAN single point with band energies, 2 runs (20 atoms, 72 k-points): 12 s (bands at 4 k-points) and 23 s (bands at 14 k-points) on 4 vCPUs.", "Our DFT code, r²SCAN DFPT Γ-point phonons, permittivity and Born charges with their ground state (20 atoms, 96 k-points, further k-points of its own for the field's response): 1.8 min on 16 vCPUs (AMD EPYC).", "pydefect, finite-size charge corrections, 13 runs: 2 to 4 s each on 4 vCPUs (AMD EPYC), summing to 36 s.", "Its runs, timed or not, include those on the perfect crystal, and any on an element, but not those behind its hull of competing phases."]}}